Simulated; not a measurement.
{"formula": "BaAgAuBi2", "space_group": "P2_1/m", "property": "surface energy and work function", "of": {"face": "(0 1 0)", "termination": "BaAgAuBi2, with BaAgAuBi2 at 2.44 Å beneath it as cut"}, "method": {"name": "r²SCAN+rVV10 on a slab", "program": "dft", "known_error": "In our r²SCAN tests, work functions were 0.2 eV too low on average and up to 0.7 (37 faces of 16 crystals), and five elements' mean surface energies within 21% of measurement; compounds' are untested."}, "notes": ["The surface stress is rough: in our test on one face of a metal, it went from 0.8 to 1.9 N/m with the mesh and the thickness.", "The cut breaks 10.3 Ba–Bi (3.64 to 3.92 Å), 6.8 Ba–Ag (3.75 to 3.85 Å), 3.4 Ag–Bi (2.92 Å), 3.4 Au–Bi (2.90 Å), 3.4 Ba–Au (3.70 Å) and 1.7 Au–Au (3.00 Å) bonds per nm², for the two new faces together.", "The slab is bare and stoichiometric. A learned potential (PET-OMat) chose its cut and starting positions, from which r²SCAN+rVV10 relaxed it. A reconstruction may have been missed, and no other thickness was tried.", "The values leave out spin–orbit coupling."], "structure": {"cell": {"a": 5.081, "b": 4.876, "c": 11.518, "beta": 91.23}, "sites": [["Ba", "2e", 0.2286, 0.25, 0.2391], ["Ag", "2e", 0.2506, 0.25, 0.6365], ["Au", "2e", 0.8275, 0.25, 0.0016], ["Bi", "2e", 0.3186, 0.25, 0.8788], ["Bi", "2e", 0.7475, 0.25, 0.5031]], "relaxed_in": "r²SCAN+rVV10", "starting_structure": "a calculated one, made by putting other elements into a structure from the Materials Project or the Crystallography Open Database and relaxing it with the learned potential PET-OMat", "slab": {"atoms": 30, "thickness_A": 14.6, "surface_cell": {"a": 5.08, "b": 11.52, "gamma": 91.2}}}, "values": {"surface_energy_J_per_m2": 0.68, "work_function_eV": 3.89, "tensile_surface_stress_averaged_over_directions_N_per_m": 1.4, "outer_atoms_move_out_from_slab_middle_A": {"Ba": -0.17, "Ag": -0.01, "Au": -0.28, "Bi": 0.23}}, "ground_state": {"method": "r²SCAN+rVV10", "program": "dft", "energy_above_hull_meV_per_atom": 52, "magnetic_order": "none"}, "run_times": {"this_property": ["The learned potential PET-OMat, first guess at the structure, which DFT may not use (10 atoms): 9 s on 4 vCPUs (AMD EPYC).", "The learned potential PET-OMat, screening and relaxations of candidate slabs, 4 runs (at most 112 atoms): from 29 s (1 face) to 3.7 min (15 faces) on 16 vCPUs, summing to 5.7 min.", "r²SCAN+rVV10 relaxation in a fixed cell, 5 runs (cell with vacuum): from 33 s (10 atoms, 64 k-points, 5 steps) to 2.2 min (30 atoms, 32 k-points, 5 steps) on 16 vCPUs, summing to 5.6 min.", "r²SCAN+rVV10 single point, 9 runs: from 38 s (10 atoms, 132 k-points, cell with vacuum) to 88 s (20 atoms, 396 k-points) on 16 vCPUs, summing to 9.3 min.", "Together these used 5.5 vCPU-hours.", "These runs were for 5 cuts of its faces together."]}}